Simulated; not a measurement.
{"subject": "Diffusion of Ag in place of Ti, with one Ti vacancy, along the (113) twin boundary of TiSi2 (C54)", "series": ["Vacancies, alone or with a guest, diffusing along the (113) twin boundary of TiSi2 (C54), in which the moving element changes", "Diffusion of Ag in place of Ti, with one Ti vacancy, along grain boundaries of TiSi2 (C54), in which the boundary changes"], "method": "Plane-wave PAW r²SCAN, at a cutoff of 420 eV, with no spin–orbit coupling, zero-point energy, tunnelling or entropy. The periodic cell has 144 sites and one defect, 8.3 Å from its images. Its size is fixed, as are the atoms at its second boundary, 14.3 Å away. The perfect crystal's cell has 96 sites, and meshes that are about as dense. A learned potential proposed the defect's forms and the hops between them, some of several atoms at once, within about 4.5 Å of the boundary. An optimiser of ours then relaxed on r²SCAN's forces the forms that might be lowest, and the forms and saddles of the lowest routes, aiming at 0.03 eV/Å, on 5 k-points and with a Gaussian smearing of 0.25 eV. Those runs had no spin. It passed by those of the host's hops that the potential, corrected by the case's DFT results, put about 0.3 eV or more under their route's top. For some lesser hop it found only a path that stays under the route's top, and no saddle. Hops in which atoms pass from site to site in a ring round the cell, or that take an antisite about half its width from the rest of the defect, were left out. Each relaxed hop was traced from end to end, in steps that move no atom by more than about 1 Å, so a short one may have no points but its ends and its top. No frequencies were calculated. Each energy is a single point on 28 k-points, with a search for lower electronic states, extrapolated from a smearing of 0.15 eV. There the program solves a few k-points and interpolates to the rest, and the search's trials take a coarser mesh. The other methods are such single points on r²SCAN's deciding structures, on 28 k-points, scaled to their own volume of TiSi2: PBEsol (330 eV, lengths × 0.996) and RPBE (330 eV, lengths × 1.0114). Lengths, charges and moments are r²SCAN's. A route is a chain of hops that carries Ag on without end, at least partly along the named direction, and its migration barrier is its highest point over that defect's lowest form. A guest and its vacancy or extra atom travel together, within about half the cell's width, so routes on which they part are left out. Of the host's atoms only Ti was sent from site to site, so forms and routes with antisites weren't sought, though any that turned up count. They could raise or lower the barrier. Each migration barrier counts from the lowest state in its own cell, so where the boundary binds the mover it can have a higher one than the crystal and still carry more.", "known_errors": "In random cases without a gap, a second search, twice as hard and on another potential, changed the easiest direction's value by 0.03 eV on average (2% of the mean value), and by over 0.1 eV in 4 of 32, and the other direction's by 0.02 eV on average (1% of the mean value), and by over 0.1 eV in 3 of 32. In tests, mostly of metals' grain boundaries, a new search in a cell of about twice the area changed the easiest direction's value by 0.15 eV on average (8% of the mean value), and by over 0.1 eV in 7 of 12, and the other direction's by 0.13 eV on average (6% of the mean value), and by over 0.1 eV in 3 of 11. One ordered boundary or interface at 0 K isn't a real one, which is more disordered and has many routes. ", "lab_check": "Too few measurements could be compared to pass or fail our migration barriers in conducting compounds. The mean error of r²SCAN was 1.56 eV for 3 loosely measured activation energies of guests in films of TiN (205% of their size, with all of ours too high). Such measurements disagree widely, and a film may have open gaps between its grains.", "clean_boundary": {"method": "r²SCAN", "crystal": "C54", "disorientation_deg": 68.98, "energy_J_m2": 1.369, "excess_volume_A": 0.21, "roomiest_hole_radius_A": 2.13, "roomiest_hole_radius_in_the_bulk_A": 1.74, "repeat_in_coincidence_cells": 1, "found_by": "A search of 7,218 trials on interatomic potentials, ranked by the learned PET-MAD, varied the grains' slide, the boundary's number of atoms and its repeat, at the crystal's composition. r²SCAN relaxed the lowest candidates, and this is the lowest of those that ended soundly, or the simplest that ties with it. Another form lies within 3% of its energy."}, "doubts": ["At the boundary a lone Ti vacancy's lowest route passes through antisites in r²SCAN. Those weren't sought systematically beside the guest, so the guest's barrier may be too high, and its values don't compare with that vacancy's.", "Some of these results are doubtful; see the notes after them."], "in_the_perfect_crystal": [{"defect": "Ag in place of Ti, with one Ti vacancy", "searched": {"PET-MAD": {"starts": 30, "forms": 18, "paths": 153}, "r²SCAN": {"forms": 8, "paths": 6, "further_tops_looked_at": 7}}, "forms": [{"form": "A", "Ag": {"neighbours_A": {"Si": [2.6, 2.63, 2.64, 2.66, 2.87, 2.88, 2.89, 2.9, 2.92, 2.96], "Ti": [3.17, 3.2, 3.22]}, "next_atom_beyond_those_A": 4.15, "Voronoi_volume_A3": 16.0, "from_the_nearest_Ti_site_A": 0.04, "Bader_charge_e": -0.3}, "emptiest_Ti_site_before_it_was_emptied": {"neighbours_A": {"Si": [2.55, 2.55, 2.55, 2.55, 2.74, 2.74, 2.74, 2.74, 2.78, 2.78], "Ti": [3.19, 3.19, 3.19, 3.19]}, "next_atom_beyond_those_A": 4.18, "Voronoi_volume_A3": 14.0}, "nearest_atom_to_that_site_now_A": 2.41, "Ag_to_that_A": 3.16, "over_the_lowest_form_eV": {"r²SCAN": 0.0}}, {"form": "B", "Ag": {"neighbours_A": {"Si": [2.62, 2.63, 2.63, 2.79, 2.8, 2.89, 2.91, 2.96, 2.97, 3.01], "Ti": [3.19, 3.19, 3.2, 3.26]}, "next_atom_beyond_those_A": 3.82, "Voronoi_volume_A3": 16.4, "from_the_nearest_Ti_site_A": 0.03, "Bader_charge_e": -0.26}, "emptiest_Ti_site_before_it_was_emptied": {"neighbours_A": {"Si": [2.55, 2.55, 2.55, 2.55, 2.74, 2.74, 2.74, 2.74, 2.78, 2.78], "Ti": [3.19, 3.19, 3.19, 3.19]}, "next_atom_beyond_those_A": 4.18, "Voronoi_volume_A3": 14.0}, "nearest_atom_to_that_site_now_A": 2.34, "Ag_to_that_A": 4.85, "host_atoms_well_off_their_sites": 4, "over_the_lowest_form_eV": {"r²SCAN": 3.9}}], "main_hops": [{"hop": 1, "between_forms": ["B", "A"], "atoms_that_move_A": [["Ti", 2.33], ["Si", 1.54], ["Si", 1.31], ["Si", 0.98]], "Ti_at_the_top": {"neighbours_A": {"Si": [2.44, 2.49, 2.56, 2.64, 2.87, 3.02], "Ti": [3.08]}, "next_atom_beyond_those_A": 3.15, "Voronoi_volume_A3": 18.5, "Bader_charge_e": 1.26}, "top_over_its_two_ends_eV": {"r²SCAN": [0.08, 3.97]}, "top_over_the_lowest_form_eV": {"r²SCAN": 3.97}}, {"hop": 2, "between_forms": ["B", "one that isn't listed"], "atoms_that_move_A": [["Ti", 2.3], ["Si", 1.5], ["Si", 1.32], ["Si", 0.94]], "Ti_at_the_top": {"neighbours_A": {"Si": [2.38, 2.53, 2.57, 2.62, 2.79, 3.03], "Ag": [2.77]}, "next_atom_beyond_those_A": 3.19, "Voronoi_volume_A3": 17.0, "Bader_charge_e": 1.27}, "top_over_the_lowest_form_eV": {"r²SCAN": 3.99}}], "lowest_route_in_any_direction": {"hops_in_a_repeat": 12, "repeat_A": 8.34, "highest_hop": 2, "migration_barrier_eV": {"r²SCAN": 3.99, "PBEsol": 4.57, "RPBE": 3.93}}}], "at_the_boundary": [{"defect": "Ag in place of Ti, with one Ti vacancy", "searched": {"PET-MAD": {"starts": 126, "forms": 215, "paths": 754}, "r²SCAN": {"forms": 64, "paths": 21, "further_tops_looked_at": 47}}, "forms": [{"form": "A", "Ag": {"height_A": 1.33, "neighbours_A": {"Si": [2.51, 2.52, 2.64, 2.66, 2.7, 2.84, 2.9, 2.94], "Ti": [3.12, 3.12]}, "next_atom_beyond_those_A": 3.2, "Voronoi_volume_A3": 16.0, "from_the_nearest_Ti_site_A": 0.28, "Bader_charge_e": -0.36}, "emptiest_Ti_site_before_it_was_emptied": {"height_A": 1.2, "neighbours_A": {"Si": [2.51, 2.51, 2.54, 2.63, 2.64, 2.65, 2.68, 2.86]}, "next_atom_beyond_those_A": 3.15, "Voronoi_volume_A3": 15.1}, "nearest_atom_to_that_site_now_A": 1.56, "Ag_to_that_A": 4.72, "host_atoms_well_off_their_sites": 3, "over_the_lowest_form_eV": {"r²SCAN": 0.0}}, {"form": "B", "Ag": {"height_A": 1.36, "neighbours_A": {"Si": [2.48, 2.52, 2.6, 2.61, 2.64, 2.75, 2.93], "Ti": [3.1]}, "next_atom_beyond_those_A": 3.17, "Voronoi_volume_A3": 16.3, "from_the_nearest_Ti_site_A": 0.28, "Bader_charge_e": -0.46}, "emptiest_Ti_site_before_it_was_emptied": {"height_A": 1.2, "neighbours_A": {"Si": [2.51, 2.51, 2.54, 2.63, 2.64, 2.65, 2.68, 2.86]}, "next_atom_beyond_those_A": 3.15, "Voronoi_volume_A3": 15.1}, "nearest_atom_to_that_site_now_A": 1.76, "Ag_to_that_A": 4.72, "host_atoms_well_off_their_sites": 1, "over_the_lowest_form_eV": {"r²SCAN": 0.05}}, {"form": "C", "Ag": {"height_A": 1.29, "neighbours_A": {"Si": [2.5, 2.55, 2.6, 2.63, 2.64]}, "next_atom_beyond_those_A": 3.04, "Voronoi_volume_A3": 17.6, "from_the_nearest_Ti_site_A": 0.24, "Bader_charge_e": -0.36}, "emptiest_Ti_site_before_it_was_emptied": {"height_A": 1.2, "neighbours_A": {"Si": [2.51, 2.51, 2.54, 2.63, 2.64, 2.65, 2.68, 2.86]}, "next_atom_beyond_those_A": 3.15, "Voronoi_volume_A3": 15.1}, "nearest_atom_to_that_site_now_A": 2.13, "Ag_to_that_A": 4.63, "over_the_lowest_form_eV": {"r²SCAN": 0.12}}, {"form": "D", "Ag": {"height_A": 1.28, "neighbours_A": {"Si": [2.55, 2.57, 2.59, 2.64, 2.71, 2.72, 2.84, 2.98], "Ti": [3.09, 3.12, 3.16]}, "next_atom_beyond_those_A": 3.4, "Voronoi_volume_A3": 16.2, "from_the_nearest_Ti_site_A": 0.43, "Bader_charge_e": -0.38}, "emptiest_Ti_site_before_it_was_emptied": {"height_A": 1.2, "neighbours_A": {"Si": [2.51, 2.51, 2.54, 2.63, 2.64, 2.65, 2.68, 2.86]}, "next_atom_beyond_those_A": 3.15, "Voronoi_volume_A3": 15.1}, "nearest_atom_to_that_site_now_A": 2.37, "Ag_to_that_A": 4.58, "host_atoms_well_off_their_sites": 1, "over_the_lowest_form_eV": {"r²SCAN": 0.49}}, {"form": "E", "Ag": {"height_A": 1.28, "neighbours_A": {"Si": [2.58, 2.65, 2.66, 2.67, 2.7, 2.76, 2.82, 2.9], "Ti": [3.13, 3.19, 3.21]}, "next_atom_beyond_those_A": 3.29, "Voronoi_volume_A3": 16.6, "from_the_nearest_Ti_site_A": 0.23, "Bader_charge_e": -0.34}, "emptiest_Ti_site_before_it_was_emptied": {"height_A": 1.33, "neighbours_A": {"Si": [2.52, 2.55, 2.55, 2.57, 2.62, 2.8, 2.82, 2.86], "Ti": [3.13]}, "next_atom_beyond_those_A": 3.24, "Voronoi_volume_A3": 15.9}, "nearest_atom_to_that_site_now_A": 2.37, "Ag_to_that_A": 4.81, "over_the_lowest_form_eV": {"r²SCAN": 0.67}}, {"form": "F", "Ag": {"height_A": 1.28, "neighbours_A": {"Si": [2.55, 2.56, 2.67, 2.68, 2.73, 2.75, 2.83, 3.03, 3.08], "Ti": [3.1, 3.11]}, "next_atom_beyond_those_A": 3.35, "Voronoi_volume_A3": 16.4, "from_the_nearest_Ti_site_A": 0.36, "Bader_charge_e": -0.32}, "emptiest_Ti_site_before_it_was_emptied": {"height_A": 0.5, "neighbours_A": {"Si": [2.56, 2.58, 2.63, 2.65, 2.66, 2.7, 2.73, 2.8, 2.91, 2.96]}, "next_atom_beyond_those_A": 3.24, "Voronoi_volume_A3": 15.3}, "nearest_atom_to_that_site_now_A": 2.21, "Ag_to_that_A": 3.21, "host_atoms_well_off_their_sites": 3, "over_the_lowest_form_eV": {"r²SCAN": 1.06}}, {"form": "G", "Ag": {"height_A": 2.2, "neighbours_A": {"Si": [2.47, 2.58, 2.6, 2.72, 2.73, 2.78, 2.85, 2.95, 3.15], "Ti": [2.99, 3.04, 3.15]}, "next_atom_beyond_those_A": 3.39, "Voronoi_volume_A3": 15.7, "from_the_nearest_Ti_site_A": 0.27, "Bader_charge_e": -0.34}, "emptiest_Ti_site_before_it_was_emptied": {"height_A": 0.5, "neighbours_A": {"Si": [2.56, 2.58, 2.63, 2.65, 2.66, 2.7, 2.73, 2.8, 2.91, 2.96]}, "next_atom_beyond_those_A": 3.24, "Voronoi_volume_A3": 15.3}, "nearest_atom_to_that_site_now_A": 2.1, "Ag_to_that_A": 4.87, "over_the_lowest_form_eV": {"r²SCAN": 2.07}}, {"form": "H", "Ag": {"height_A": 1.5, "neighbours_A": {"Si": [2.52, 2.54, 2.59, 2.69, 2.74, 3.1, 3.11], "Ti": [2.87, 2.97]}, "next_atom_beyond_those_A": 3.27, "Voronoi_volume_A3": 17.1, "from_the_nearest_Ti_site_A": 1.09, "Bader_charge_e": -0.38}, "antisites": ["Si on Ti, 4.5 Å from the empty site"], "atoms_between_sites": ["Ag", "Si", "Si", "Si", "Ti"], "element_of_the_empty_site": "Ti", "emptiest_Ti_site_before_it_was_emptied": {"height_A": 0.5, "neighbours_A": {"Si": [2.56, 2.58, 2.63, 2.65, 2.66, 2.7, 2.73, 2.8, 2.91, 2.96]}, "next_atom_beyond_those_A": 3.24, "Voronoi_volume_A3": 15.3}, "nearest_atom_to_that_site_now_A": 0.56, "Ag_to_that_A": 4.16, "host_atoms_well_off_their_sites": 4, "over_the_lowest_form_eV": {"r²SCAN": 3.34}}], "main_hops": [{"hop": 1, "between_forms": ["D", "C"], "atoms_that_move_A": [["Ag", 4.82]], "Ag_at_the_top": {"height_A": 0.58, "neighbours_A": {"Si": [2.33, 2.33, 2.36]}, "next_atom_beyond_those_A": 2.84, "Voronoi_volume_A3": 18.9, "Bader_charge_e": -0.67}, "top_over_its_two_ends_eV": {"r²SCAN": [1.95, 2.32]}, "top_over_the_lowest_form_eV": {"r²SCAN": 2.44}}, {"hop": 2, "between_forms": ["one that isn't listed", "one that isn't listed"], "atoms_that_move_A": [["Ti", 2.65], ["Si", 1.93], ["Si", 1.62], ["Si", 1.04], ["Si", 1.0]], "Ti_at_the_top": {"height_A": 0.17, "neighbours_A": {"Si": [2.45, 2.48, 2.53, 2.57, 2.58, 2.7, 2.76]}, "next_atom_beyond_those_A": 3.13, "Voronoi_volume_A3": 16.6, "Bader_charge_e": 1.24}, "top_over_the_lowest_form_eV": {"r²SCAN": 3.13}}, {"hop": 3, "between_forms": ["F", "E"], "atoms_that_move_A": [["Ti", 3.44], ["Si", 1.11], ["Si", 1.08], ["Si", 0.96]], "Ti_at_the_top": {"height_A": 0.4, "neighbours_A": {"Si": [2.4, 2.4, 2.43, 2.54, 2.71, 2.81]}, "next_atom_beyond_those_A": 3.06, "Voronoi_volume_A3": 17.8, "Bader_charge_e": 1.15}, "top_over_its_two_ends_eV": {"r²SCAN": [2.1, 2.5]}, "top_over_the_lowest_form_eV": {"r²SCAN": 3.16}}, {"hop": 4, "between_forms": ["H", "one that isn't listed"], "atoms_that_move_A": [["Ti", 2.47], ["Si", 2.22], ["Si", 1.49], ["Ag", 1.12], ["Si", 0.88], ["Si", 0.81]], "Ag_at_the_top": {"height_A": 1.5, "neighbours_A": {"Si": [2.48, 2.56, 2.59, 2.59, 2.69, 2.8, 3.11], "Ti": [2.95]}, "next_atom_beyond_those_A": 3.2, "Voronoi_volume_A3": 16.1, "Bader_charge_e": -0.32}, "top_over_the_lowest_form_eV": {"r²SCAN": 3.95}}, {"hop": 5, "between_forms": ["H", "G"], "atoms_that_move_A": [["Ti", 2.14], ["Si", 1.72], ["Ag", 1.26], ["Si", 1.13], ["Si", 1.09], ["Si", 0.87]], "Ag_at_the_top": {"height_A": 1.9, "neighbours_A": {"Si": [2.6, 2.66, 2.7, 2.73, 2.76, 2.8, 2.82, 2.86, 2.98], "Ti": [3.09, 3.1]}, "next_atom_beyond_those_A": 3.41, "Voronoi_volume_A3": 16.7, "Bader_charge_e": -0.26}, "top_over_its_two_ends_eV": {"r²SCAN": [0.62, 1.9]}, "top_over_the_lowest_form_eV": {"r²SCAN": 3.97}}], "lowest_route_along_[1-10]": {"highest_hop": 3, "migration_barrier_eV": {"r²SCAN": 3.16, "PBEsol": 3.42, "RPBE": 2.97}}, "lowest_route_along_the_normal_to_[1-10]": {"highest_hop": 5, "migration_barrier_eV": {"r²SCAN": 3.97, "PBEsol": 4.05, "RPBE": 3.63}}}], "result": {"in the perfect crystal": {"migration_barrier_eV": {"r²SCAN": 3.99, "PBEsol": 4.57, "RPBE": 3.93}}, "along [1-10]": {"migration_barrier_eV": {"r²SCAN": 3.16, "PBEsol": 3.42, "RPBE": 2.97}}, "along the normal to [1-10]": {"migration_barrier_eV": {"r²SCAN": 3.97, "PBEsol": 4.05, "RPBE": 3.63}}, "segregation_energy_eV_negative_if_bound": {"r²SCAN": -3.07, "PBEsol": -2.96, "RPBE": -2.74}, "easiest_top_over_the_lowest_state_in_the_perfect_crystal_eV": {"r²SCAN": 0.09, "PBEsol": 0.45, "RPBE": 0.23}, "easiest_direction_less_the_perfect_crystal_eV": {"r²SCAN": -0.83, "RPBE": -0.96}, "with_the_segregation_energy_counted": {"about": "That difference plus the segregation energy is the change in the activation energy of the flux that this defect carries, while it's dilute and in equilibrium with the perfect crystal. A strongly bound one soon fills its sites, and then gains less. Another defect may carry more.", "easiest_direction_less_the_perfect_crystal_eV": {"r²SCAN": -3.9, "PBEsol": -4.12, "RPBE": -3.69}, "agreement": "The methods agree on the sign. In r²SCAN, PBEsol and RPBE that flux has a lower activation energy along the boundary. They span 0.43 eV, or 10% of the largest."}, "log10_rates": {"about": "The common logarithm of (kT/h) exp(−E/kT), per second, with that migration barrier as E. The prefactor is assumed, and entropies and correlation are left out, so it may be off by a few powers of ten. It's for a defect that is already there.", "at_100_C": {"easiest direction": {"r²SCAN": -29.8, "PBEsol": -33.3, "RPBE": -27.2, "spread": 6.1}, "perfect crystal": {"r²SCAN": -41.0, "PBEsol": -48.8, "RPBE": -40.2, "spread": 8.6}}, "at_400_C": {"easiest direction": {"r²SCAN": -10.5, "PBEsol": -12.5, "RPBE": -9.1, "spread": 3.4}, "perfect crystal": {"r²SCAN": -16.7, "PBEsol": -21.1, "RPBE": -16.3, "spread": 4.8}}}}, "structures": {"of": "Ag in place of Ti, with one Ti vacancy, at the boundary, relaxed in r²SCAN", "cell_A": [[9.5151, 0.0, 0.0], [3.6002, 7.5218, 0.0], [0.0, 0.0, 28.5201]], "boundary_at_z_A": 14.26, "symbols": "Si Si Si Si Si Si Si Si Si Si Si Si Ti Ti Ti Ti Ti Ti Ti Ti Si Si Si Si Si Si Si Si Si Si Si Si Si Si Si Si Si Si Si Si Si Si Si Si Si Si Si Si Si Si Si Si Si Si Si Si Si Si Si Si Si Si Si Si Si Si Si Si Si Si Si Si Si Si Si Si Si Si Si Si Si Si Si Si Si Si Si Si Si Si Si Si Si Si Si Si Si Si Si Si Si Si Si Si Ti Ti Ti Ti Ti Ti Ti Ti Ti Ti Ti Ti Ti Ti Ti Ti Ti Ti Ti Ti Ti Ti Ti Ti Ti Ti Ti Ti Ti Ti Ti Ti Ti Ti Ti Ti Ti Ti Ag", "lowest_form_A": [[0.09, 6.03, 0.62], [2.33, 2.71, 0.8], [2.41, 7.12, 0.99], [1.09, 3.11, 26.73], [-0.12, 5.99, 26.88], [1.19, 0.91, 28.02], [4.85, 6.03, 0.62], [7.09, 2.71, 0.8], [7.17, 7.12, 0.99], [5.85, 3.11, 26.73], [4.64, 5.99, 26.88], [5.94, 0.91, 28.02], [-0.02, 3.61, 1.32], [1.09, 0.76, 1.96], [3.6, 1.86, 27.32], [2.4, 4.92, 28.02], [4.74, 3.61, 1.32], [5.85, 0.76, 1.96], [8.36, 1.86, 27.32], [7.16, 4.92, 28.02], [2.35, 4.86, 2.14], [3.52, 1.89, 2.76], [0.04, 5.92, 3.02], [1.18, 3.07, 3.52], [1.13, 0.71, 4.5], [1.18, 5.31, 5.13], [3.58, 1.8, 5.26], [3.61, 6.41, 5.86], [3.55, 4.1, 6.85], [-0.04, 1.17, 7.44], [1.25, 5.2, 7.63], [2.43, 2.28, 8.19], [2.31, -0.03, 9.18], [2.38, 4.59, 9.84], [0.04, 1.02, 9.99], [0.11, 5.64, 10.43], [0.1, 3.21, 11.44], [1.18, 0.3, 12.17], [2.68, 4.43, 12.41], [3.74, 1.44, 12.65], [1.55, 7.65, 13.87], [3.46, 1.56, 14.9], [1.2, 4.92, 15.06], [0.02, -1.22, 13.91], [1.17, 2.72, 16.36], [-0.04, 5.66, 16.98], [3.53, 1.62, 17.3], [2.38, 4.52, 17.74], [2.44, 6.86, 18.74], [2.38, 2.24, 19.38], [-0.01, 5.74, 19.51], [-0.03, 1.12, 20.1], [0.03, 3.43, 21.1], [3.62, 6.34, 21.67], [2.36, 2.33, 21.88], [1.18, 5.23, 22.43], [1.25, 7.54, 23.43], [1.23, 2.91, 24.06], [3.56, 6.45, 24.2], [3.54, 1.81, 24.78], [3.61, 4.07, 25.82], [2.39, 7.06, 26.37], [7.11, 4.86, 2.14], [8.28, 1.89, 2.77], [4.8, 5.92, 3.02], [5.93, 3.07, 3.51], [5.9, 0.71, 4.5], [5.94, 5.31, 5.13], [8.35, 1.8, 5.28], [8.37, 6.41, 5.84], [8.3, 4.1, 6.86], [4.72, 1.18, 7.4], [6.0, 5.21, 7.62], [7.18, 2.28, 8.2], [7.13, -0.03, 9.21], [7.16, 4.57, 9.78], [4.79, 1.07, 9.87], [4.83, 5.71, 10.63], [4.75, 3.34, 11.51], [5.93, 0.41, 11.98], [6.86, 4.45, 12.34], [8.37, 2.32, 13.27], [7.28, 6.6, 13.78], [10.63, 0.52, 15.32], [5.87, 4.92, 14.86], [5.78, 0.45, 15.49], [6.03, 2.72, 16.36], [4.81, 5.66, 16.99], [8.3, 1.67, 17.11], [7.13, 4.53, 17.72], [7.21, 6.84, 18.75], [7.21, 2.24, 19.31], [4.74, 5.74, 19.51], [4.73, 1.14, 20.1], [4.79, 3.44, 21.09], [8.38, 6.34, 21.68], [7.1, 2.34, 21.85], [5.94, 5.23, 22.43], [6.01, 7.53, 23.43], [5.99, 2.91, 24.05], [8.32, 6.45, 24.2], [8.29, 1.81, 24.78], [8.36, 4.07, 25.83], [7.15, 7.06, 26.37], [2.39, 7.04, 3.68], [3.54, 4.15, 4.31], [1.19, 2.94, 6.06], [2.36, 0.04, 6.64], [3.6, 6.33, 8.42], [0.02, 3.42, 8.98], [2.4, 2.2, 10.75], [2.42, 6.81, 11.45], [-2.33, 2.24, 10.75], [1.33, 2.72, 13.73], [2.44, 6.79, 16.22], [1.18, 0.51, 17.93], [0.02, 3.4, 18.55], [2.38, 4.6, 20.29], [1.22, 7.5, 20.88], [0.0, 1.17, 22.64], [3.58, 4.08, 23.25], [1.23, 5.26, 24.97], [1.19, 0.7, 25.58], [7.15, 7.05, 3.67], [8.3, 4.15, 4.31], [5.95, 2.94, 6.06], [7.12, 0.04, 6.64], [8.36, 6.35, 8.39], [4.77, 3.45, 8.98], [7.2, 6.8, 11.3], [5.9, 2.55, 13.74], [3.56, 4.02, 15.52], [8.33, 3.86, 15.51], [7.14, 6.8, 16.22], [5.94, 0.49, 17.98], [4.79, 3.4, 18.53], [7.15, 4.59, 20.29], [5.98, 7.5, 20.89], [4.76, 1.17, 22.64], [8.34, 4.08, 23.26], [5.99, 5.26, 24.97], [5.95, 0.7, 25.58], [-0.04, 5.41, 12.93]], "top_of_the_easiest_route_A": [[0.09, 6.03, 0.62], [2.33, 2.71, 0.8], [2.41, 7.12, 0.99], [1.09, 3.11, 26.73], [-0.12, 5.99, 26.88], [1.19, 0.91, 28.02], [4.85, 6.03, 0.62], [7.09, 2.71, 0.8], [7.17, 7.12, 0.99], [5.85, 3.11, 26.73], [4.64, 5.99, 26.88], [5.94, 0.91, 28.02], [-0.02, 3.61, 1.32], [1.09, 0.76, 1.96], [3.6, 1.86, 27.32], [2.4, 4.92, 28.02], [4.74, 3.61, 1.32], [5.85, 0.76, 1.96], [8.36, 1.86, 27.32], [7.16, 4.92, 28.02], [2.33, 4.87, 2.13], [3.51, 1.9, 2.76], [0.0, 5.93, 3.01], [1.15, 3.08, 3.52], [1.08, 0.73, 4.5], [1.13, 5.33, 5.11], [3.52, 1.82, 5.27], [3.54, 6.44, 5.85], [3.47, 4.13, 6.86], [-0.13, 1.23, 7.42], [1.12, 5.25, 7.58], [2.33, 2.32, 8.19], [2.23, 0.01, 9.2], [2.26, 4.62, 9.67], [-0.06, 1.15, 9.93], [-0.0, 5.71, 10.48], [0.02, 3.28, 11.46], [1.09, 0.47, 12.09], [2.17, 4.65, 12.06], [3.69, 1.28, 12.66], [1.8, 7.37, 13.84], [3.72, 1.33, 15.07], [1.34, 4.99, 14.93], [1.34, -0.39, 15.32], [1.57, 2.75, 16.27], [0.24, 5.54, 17.01], [3.72, 1.44, 17.47], [2.61, 4.47, 17.74], [2.58, 6.77, 18.78], [2.51, 2.18, 19.43], [0.13, 5.66, 19.53], [0.11, 1.06, 20.11], [0.15, 3.38, 21.11], [3.72, 6.31, 21.71], [2.45, 2.28, 21.91], [1.27, 5.19, 22.45], [1.32, 7.5, 23.45], [1.29, 2.9, 24.08], [3.62, 6.42, 24.22], [3.59, 1.79, 24.79], [3.63, 4.05, 25.84], [2.41, 7.06, 26.38], [7.09, 4.87, 2.13], [8.27, 1.9, 2.76], [4.76, 5.93, 3.01], [5.9, 3.08, 3.51], [5.84, 0.73, 4.49], [5.89, 5.34, 5.13], [8.28, 1.83, 5.26], [8.3, 6.45, 5.84], [8.2, 4.14, 6.84], [4.63, 1.22, 7.42], [5.89, 5.22, 7.62], [7.08, 2.33, 8.18], [7.0, 0.03, 9.16], [7.02, 4.61, 9.77], [4.68, 1.09, 9.93], [4.68, 5.74, 10.56], [4.47, 3.46, 11.66], [5.87, 0.44, 12.04], [6.75, 4.44, 12.28], [8.17, 2.4, 13.16], [6.87, 6.6, 13.83], [9.33, 1.44, 15.04], [5.93, 4.74, 15.13], [5.97, 0.43, 15.43], [6.17, 2.61, 16.45], [4.8, 5.49, 17.13], [8.37, 1.64, 17.22], [7.33, 4.42, 17.78], [7.33, 6.74, 18.81], [7.32, 2.17, 19.42], [4.89, 5.7, 19.58], [4.86, 1.06, 20.13], [4.9, 3.38, 21.15], [8.49, 6.29, 21.71], [7.2, 2.28, 21.91], [6.03, 5.19, 22.46], [6.08, 7.5, 23.46], [6.05, 2.89, 24.08], [8.37, 6.41, 24.22], [8.35, 1.79, 24.78], [8.39, 4.05, 25.83], [7.17, 7.06, 26.38], [2.35, 7.06, 3.67], [3.5, 4.17, 4.32], [1.12, 2.97, 6.05], [2.28, 0.07, 6.65], [3.49, 6.4, 8.39], [-0.1, 3.5, 8.97], [2.31, 2.28, 10.76], [2.3, 6.98, 11.3], [-2.49, 2.26, 10.73], [2.74, 3.16, 13.86], [2.56, 6.79, 16.24], [1.32, 0.45, 17.92], [0.24, 3.32, 18.54], [2.52, 4.55, 20.33], [1.34, 7.45, 20.91], [0.08, 1.14, 22.67], [3.66, 4.06, 23.27], [1.27, 5.24, 24.99], [1.23, 0.69, 25.59], [7.1, 7.06, 3.66], [8.26, 4.17, 4.3], [5.87, 2.97, 6.05], [7.04, 0.08, 6.62], [8.24, 6.38, 8.39], [4.66, 3.48, 9.03], [7.05, 6.79, 11.32], [4.42, 5.69, 13.16], [5.75, 2.62, 13.78], [8.48, 3.84, 15.56], [7.36, 6.68, 16.29], [6.13, 0.4, 18.0], [4.95, 3.32, 18.62], [7.26, 4.53, 20.32], [6.1, 7.45, 20.93], [4.84, 1.13, 22.67], [8.42, 4.05, 23.26], [6.03, 5.24, 24.99], [5.99, 0.69, 25.59], [-0.37, 5.45, 13.04]]}, "notes_on_the_results": {"doubts": ["For Ag in place of Ti, with one Ti vacancy, at the boundary: at its highest point along the normal to [1-10] the two sides have sheared by 0.5 Å, which one defect couldn't do to a wide boundary, so that barrier may depend on the cell's width.", "For Ag in place of Ti, with one Ti vacancy, at the boundary: its route along the normal to [1-10] passes a form with an atom on another element's site, and such routes weren't sought systematically.", "For Ag in place of Ti, with one Ti vacancy, at the boundary: its highest hop along [1-10] moves 4 atoms at once, by 6.6 Å in all, in a cell only 8.3 Å wide, so its barrier may depend on that width.", "For Ag in place of Ti, with one Ti vacancy, at the boundary: its highest hop along the normal to [1-10] moves 6 atoms at once, by 8.2 Å in all, in a cell only 8.3 Å wide, so its barrier may depend on that width."]}, "run_times": ["search for forms and paths on the learned potential PET-MAD (143 atoms): 4,066 s on 16 vCPUs (Intel Xeon).", "r²SCAN relaxations of forms, paths and saddles in the DFT code, 27 runs (143 atoms): 12 to 244 s each on one H100.", "force constants on the learned potential PET-MAD, from which DFT's optimiser starts, 25 runs (143 atoms): 38 to 372 s each on 8 vCPUs (AMD EPYC, Intel Xeon).", "search for forms and paths on the learned potential PET-MAD, 26 runs (95 to 143 atoms): 2 to 3,624 s each on 8 vCPUs (AMD EPYC, Intel Xeon).", "r²SCAN relaxations of forms, paths and saddles in the DFT code, 20 runs (95 to 143 atoms): 105 to 4,533 s each on 8 vCPUs (AMD EPYC 9755).", "r²SCAN single point, with a search for lower electronic states, in the DFT code, 14 runs (143 to 144 atoms): 33 to 47 s each on one H100.", "PBEsol stresses of the perfect crystal, for its lattice, in the DFT code (6 atoms): 76 s on 16 vCPUs (AMD EPYC).", "PBEsol single point, with a search for lower electronic states, in the DFT code, 7 runs (143 to 144 atoms): 19 to 23 s each on one H100.", "RPBE stresses of the perfect crystal, for its lattice, in the DFT code (6 atoms): 59 s on 16 vCPUs (AMD EPYC).", "RPBE single point, with a search for lower electronic states, in the DFT code, 7 runs (143 to 144 atoms): 17 to 32 s each on one H100.", "r²SCAN single point, with a search for lower electronic states, in the DFT code, 5 runs (95 to 96 atoms): 249 to 677 s each on 8 vCPUs (AMD EPYC, AMD EPYC 9755).", "PBEsol single point, with a search for lower electronic states, in the DFT code, 4 runs (95 to 96 atoms): 115 to 217 s each on 8 vCPUs (AMD EPYC, AMD EPYC 9755).", "RPBE single point, with a search for lower electronic states, in the DFT code, 4 runs (95 to 96 atoms): 99 to 191 s each on 8 vCPUs (AMD EPYC, AMD EPYC 9755)."]}